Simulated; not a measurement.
{"series": "added HX (5.1 per nm², or 3/4 for each (1×1) cell of the unreconstructed face), on Si(100)-(2×1), with one H on each dimer atom", "what_changes": "the halogen X", "about": "These values are gathered from the members' own records, and the series may have further members that aren't given here. A pair of members is compared in the methods that have both. The methods disagree on it if two put it in opposite orders, each by more than any stated margin, and it's otherwise too close to tell if one is within that margin. Signs are counted likewise. A percentage is null where the mean size is within the margin. Agreement between methods doesn't show that they're right.", "quantities": [{"quantity": "the mean energy of HX(g) → HX(surface, split or whole), in eV", "methods_and_checks": ["r²SCAN+rVV10, on the lowest structures that a search on learned potentials and DFT's relaxations found. A mean or a change counts from the starting surface. RPBE, rev-vdW-DF2 and HSE06 are single points on the r²SCAN+rVV10 structures and lattice, and of those only rev-vdW-DF2 has dispersion. The cell keeps the untreated lattice, so a modified layer can be strained. Energies have no zero-point, thermal or spin–orbit terms, and none is a barrier. Against measurements, r²SCAN+rVV10 overbound atoms on metals by a mean 12% of their bonds (28% for halogens), where RPBE erred by 5%, and its shifts of levels were off by 38%. Both missed our marks. No binding energy was checked on a semiconductor."], "members": [{"member": "F", "note": "Back bonds broken in the cell: 7. Added atoms that lie beneath a neighbour: 0. Atoms other than H, N, O, S and halogens that lie over 1.2 Å from the starting places that they best match: 3 Si (up to 3.2 Å; 2 lifted by over 1.5 Å, and at most 2.1). Still whole: 0 of the 6 HF. New bonds among the surface's own atoms: 1 Si–Si.", "r²SCAN+rVV10": -1.43, "RPBE": -1.0, "rev-vdW-DF2": -1.3, "HSE06": -1.19}, {"member": "Cl", "note": "Back bonds broken in the cell: 7. Added atoms that lie beneath a neighbour: 0. Atoms other than H, N, O, S and halogens that lie over 1.2 Å from the starting places that they best match: 3 Si (up to 3.6 Å; 2 lifted by over 1.5 Å, and at most 2.3). Still whole: 0 of the 6 HCl. New bonds among the surface's own atoms: 1 Si–Si.", "r²SCAN+rVV10": -0.96, "RPBE": -0.52, "rev-vdW-DF2": -0.89, "HSE06": -0.72}], "agreement": {"margin": 0.03, "all methods": {"on_each_member's_sign": {"agree": 2, "disagree": 0}, "on_each_pair's_order": {"agree": 1, "disagree": 0}}, "RPBE against r²SCAN+rVV10": {"on_each_member's_sign": {"agree": 2, "disagree": 0}, "on_each_pair's_order": {"agree": 1, "disagree": 0}, "mean_difference": 0.435, "mean_absolute_difference_as_percent_of_the_mean_size": 36.4, "mean_absolute_difference_in_changes_between_members_as_percent_of_their_mean_size": 2.1}, "rev-vdW-DF2 against r²SCAN+rVV10": {"on_each_member's_sign": {"agree": 2, "disagree": 0}, "on_each_pair's_order": {"agree": 1, "disagree": 0}, "mean_difference": 0.1, "mean_absolute_difference_as_percent_of_the_mean_size": 8.4, "mean_absolute_difference_in_changes_between_members_as_percent_of_their_mean_size": 12.8}, "HSE06 against r²SCAN+rVV10": {"on_each_member's_sign": {"agree": 2, "disagree": 0}, "on_each_pair's_order": {"agree": 1, "disagree": 0}, "mean_difference": 0.24, "mean_absolute_difference_as_percent_of_the_mean_size": 20.1, "mean_absolute_difference_in_changes_between_members_as_percent_of_their_mean_size": 0.0}}}, {"quantity": "the rise of the vacuum level over the slab's inside, in eV", "methods_and_checks": ["r²SCAN+rVV10, on the lowest structures that a search on learned potentials and DFT's relaxations found. A mean or a change counts from the starting surface. RPBE, rev-vdW-DF2 and HSE06 are single points on the r²SCAN+rVV10 structures and lattice, and of those only rev-vdW-DF2 has dispersion. The cell keeps the untreated lattice, so a modified layer can be strained. Energies have no zero-point, thermal or spin–orbit terms, and none is a barrier. Against measurements, r²SCAN+rVV10 overbound atoms on metals by a mean 12% of their bonds (28% for halogens), where RPBE erred by 5%, and its shifts of levels were off by 38%. Both missed our marks. No binding energy was checked on a semiconductor. A rebuilt layer's shift of levels depends on the structure that its search ended in, which all the methods share. In 76 such layers a second search moved it by a mean 22% (0.24 eV) in r²SCAN+rVV10, and by up to 2 eV, with a change of sign. It moved 78 plain overlayers' shifts by a mean 4%, and seven of those by 0.05 to 0.5 eV."], "members": [{"member": "F", "r²SCAN+rVV10": 0.75, "RPBE": 0.71, "rev-vdW-DF2": 0.73, "HSE06": 0.8}, {"member": "Cl", "r²SCAN+rVV10": 0.56, "RPBE": 0.55, "rev-vdW-DF2": 0.55, "HSE06": 0.61}], "agreement": {"margin": 0.03, "all methods": {"on_each_member's_sign": {"agree": 2, "disagree": 0}, "on_each_pair's_order": {"agree": 1, "disagree": 0}}, "RPBE against r²SCAN+rVV10": {"on_each_member's_sign": {"agree": 2, "disagree": 0}, "on_each_pair's_order": {"agree": 1, "disagree": 0}, "mean_difference": -0.025, "mean_absolute_difference_as_percent_of_the_mean_size": 3.8, "mean_absolute_difference_in_changes_between_members_as_percent_of_their_mean_size": 15.8}, "rev-vdW-DF2 against r²SCAN+rVV10": {"on_each_member's_sign": {"agree": 2, "disagree": 0}, "on_each_pair's_order": {"agree": 1, "disagree": 0}, "mean_difference": -0.015, "mean_absolute_difference_as_percent_of_the_mean_size": 2.3, "mean_absolute_difference_in_changes_between_members_as_percent_of_their_mean_size": 5.3}, "HSE06 against r²SCAN+rVV10": {"on_each_member's_sign": {"agree": 2, "disagree": 0}, "on_each_pair's_order": {"agree": 1, "disagree": 0}, "mean_difference": 0.05, "mean_absolute_difference_as_percent_of_the_mean_size": 7.6, "mean_absolute_difference_in_changes_between_members_as_percent_of_their_mean_size": 0.0}}}, {"quantity": "the energy to take off SiX₃(g), in eV", "methods_and_checks": ["r²SCAN+rVV10. Each value is one local removal from the lowest structure that a search found, with ligands from within 5 Å. What stays behind was only relaxed, so a value is an upper bound, and can jump by several eV between members with the atom that was within reach and how well its hole heals. All the methods share those structures, so their agreement doesn't make such a jump a trend in etching. None has been checked against a measurement. RPBE, rev-vdW-DF2 and HSE06 are single points on the r²SCAN+rVV10 structures and lattice, and of those only rev-vdW-DF2 has dispersion. The cell keeps the untreated lattice, so a modified layer can be strained. Energies have no zero-point, thermal or spin–orbit terms, and none is a barrier."], "members": [{"member": "F", "note": "Bonds cut: 1 Si–Si. It had 3 of its 3 ligands already.", "r²SCAN+rVV10": 3.24, "RPBE": 2.63, "rev-vdW-DF2": 3.18, "HSE06": 3.04}, {"member": "Cl", "note": "Bonds cut: 1 Si–Si. It had 3 of its 3 ligands already.", "r²SCAN+rVV10": 3.1, "RPBE": 2.26, "rev-vdW-DF2": 3.14, "HSE06": 2.73}], "agreement": {"margin": 0.03, "all methods": {"on_each_member's_sign": {"agree": 2, "disagree": 0}, "on_each_pair's_order": {"agree": 1, "disagree": 0}}, "RPBE against r²SCAN+rVV10": {"on_each_member's_sign": {"agree": 2, "disagree": 0}, "on_each_pair's_order": {"agree": 1, "disagree": 0}, "mean_difference": -0.725, "mean_absolute_difference_as_percent_of_the_mean_size": 22.9, "mean_absolute_difference_in_changes_between_members_as_percent_of_their_mean_size": 164.3}, "rev-vdW-DF2 against r²SCAN+rVV10": {"on_each_member's_sign": {"agree": 2, "disagree": 0}, "on_each_pair's_order": {"agree": 1, "disagree": 0}, "mean_difference": -0.01, "mean_absolute_difference_as_percent_of_the_mean_size": 1.6, "mean_absolute_difference_in_changes_between_members_as_percent_of_their_mean_size": 71.4}, "HSE06 against r²SCAN+rVV10": {"on_each_member's_sign": {"agree": 2, "disagree": 0}, "on_each_pair's_order": {"agree": 1, "disagree": 0}, "mean_difference": -0.285, "mean_absolute_difference_as_percent_of_the_mean_size": 9.0, "mean_absolute_difference_in_changes_between_members_as_percent_of_their_mean_size": 121.4}}}, {"quantity": "the energy to take off SiX₂(g), in eV", "methods_and_checks": ["r²SCAN+rVV10. Each value is one local removal from the lowest structure that a search found, with ligands from within 5 Å. What stays behind was only relaxed, so a value is an upper bound, and can jump by several eV between members with the atom that was within reach and how well its hole heals. All the methods share those structures, so their agreement doesn't make such a jump a trend in etching. None has been checked against a measurement. RPBE, rev-vdW-DF2 and HSE06 are single points on the r²SCAN+rVV10 structures and lattice, and of those only rev-vdW-DF2 has dispersion. The cell keeps the untreated lattice, so a modified layer can be strained. Energies have no zero-point, thermal or spin–orbit terms, and none is a barrier."], "members": [{"member": "F", "note": "Bonds cut: 1 Si–Si and 1 Si–F. It had 2 of its 2 ligands already.", "r²SCAN+rVV10": 2.19, "RPBE": 1.47, "rev-vdW-DF2": 1.8, "HSE06": 1.87}, {"member": "Cl", "note": "Bonds cut: 1 Si–Si and 1 Si–Cl. It had 2 of its 2 ligands already.", "r²SCAN+rVV10": 1.97, "RPBE": 1.09, "rev-vdW-DF2": 1.67, "HSE06": 1.52}], "agreement": {"margin": 0.03, "all methods": {"on_each_member's_sign": {"agree": 2, "disagree": 0}, "on_each_pair's_order": {"agree": 1, "disagree": 0}}, "RPBE against r²SCAN+rVV10": {"on_each_member's_sign": {"agree": 2, "disagree": 0}, "on_each_pair's_order": {"agree": 1, "disagree": 0}, "mean_difference": -0.8, "mean_absolute_difference_as_percent_of_the_mean_size": 38.5, "mean_absolute_difference_in_changes_between_members_as_percent_of_their_mean_size": 72.7}, "rev-vdW-DF2 against r²SCAN+rVV10": {"on_each_member's_sign": {"agree": 2, "disagree": 0}, "on_each_pair's_order": {"agree": 1, "disagree": 0}, "mean_difference": -0.345, "mean_absolute_difference_as_percent_of_the_mean_size": 16.6, "mean_absolute_difference_in_changes_between_members_as_percent_of_their_mean_size": 40.9}, "HSE06 against r²SCAN+rVV10": {"on_each_member's_sign": {"agree": 2, "disagree": 0}, "on_each_pair's_order": {"agree": 1, "disagree": 0}, "mean_difference": -0.385, "mean_absolute_difference_as_percent_of_the_mean_size": 18.5, "mean_absolute_difference_in_changes_between_members_as_percent_of_their_mean_size": 59.1}}}, {"quantity": "the energy to take off SiX₄(g), in eV", "methods_and_checks": ["r²SCAN+rVV10. Each value is one local removal from the lowest structure that a search found, with ligands from within 5 Å. What stays behind was only relaxed, so a value is an upper bound, and can jump by several eV between members with the atom that was within reach and how well its hole heals. All the methods share those structures, so their agreement doesn't make such a jump a trend in etching. None has been checked against a measurement. RPBE, rev-vdW-DF2 and HSE06 are single points on the r²SCAN+rVV10 structures and lattice, and of those only rev-vdW-DF2 has dispersion. The cell keeps the untreated lattice, so a modified layer can be strained. Energies have no zero-point, thermal or spin–orbit terms, and none is a barrier."], "members": [{"member": "F", "note": "Bonds cut: 1 Si–Si and 1 Si–F. It had 3 of its 4 ligands, and took 1 from other atoms. With the rest in its lowest known form it would be 1.24 eV in r²SCAN+rVV10.", "r²SCAN+rVV10": 2.51, "RPBE": 1.99, "rev-vdW-DF2": 2.52, "HSE06": 2.31}, {"member": "Cl", "note": "Bonds cut: 1 Si–Si and 1 Si–Cl. It had 3 of its 4 ligands, and took 1 from other atoms.", "r²SCAN+rVV10": 2.51, "RPBE": 1.36, "rev-vdW-DF2": 2.34, "HSE06": 1.98}], "agreement": {"margin": 0.03, "all methods": {"on_each_member's_sign": {"agree": 2, "disagree": 0}, "on_each_pair's_order": {"agree": 0, "disagree": 0, "too_close_to_tell": 1}}, "RPBE against r²SCAN+rVV10": {"on_each_member's_sign": {"agree": 2, "disagree": 0}, "on_each_pair's_order": {"agree": 0, "disagree": 0, "too_close_to_tell": 1}, "mean_difference": -0.835, "mean_absolute_difference_as_percent_of_the_mean_size": 33.3, "mean_absolute_difference_in_changes_between_members_as_percent_of_their_mean_size": null}, "rev-vdW-DF2 against r²SCAN+rVV10": {"on_each_member's_sign": {"agree": 2, "disagree": 0}, "on_each_pair's_order": {"agree": 0, "disagree": 0, "too_close_to_tell": 1}, "mean_difference": -0.08, "mean_absolute_difference_as_percent_of_the_mean_size": 3.6, "mean_absolute_difference_in_changes_between_members_as_percent_of_their_mean_size": null}, "HSE06 against r²SCAN+rVV10": {"on_each_member's_sign": {"agree": 2, "disagree": 0}, "on_each_pair's_order": {"agree": 0, "disagree": 0, "too_close_to_tell": 1}, "mean_difference": -0.365, "mean_absolute_difference_as_percent_of_the_mean_size": 14.5, "mean_absolute_difference_in_changes_between_members_as_percent_of_their_mean_size": null}}}]}